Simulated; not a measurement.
{"formula": "SrUMoO6", "space_group": "C2/c", "property": "refractive index and optical absorption", "method": {"name": "r²SCAN+U by independent particles, moved to HSE06's gap, without excitons, local fields, phonons or spin–orbit coupling", "program": "dft", "known_error": "We have no test on magnets, and in our tests on 54 other crystals with direct gaps over 1.2 eV, it missed the refractive index measured below the gap by 3% on average."}, "notes": ["In a magnet one shift for all transitions is crude, and those within an ion's own shell, which colour many such crystals, are missing. With uranium, spin–orbit coupling could lower the edge by anything from almost nothing to about 1.2 eV, and no value from this spectrum is corrected for that. If p, d or f levels of uranium form a band edge, spin–orbit coupling mixes them, which can brighten a weak or forbidden transition, though not one that parity forbids, and can shrink the spread between polarisations. r²SCAN+U misplaces the f levels of uranium, so the transitions from or to them are unreliable.", "Spin–orbit coupling, which is left out, may change the gap and this spectrum.", "The onsets share the error of HSE06's gap. In our one test on a magnet of a 4d or 5d metal HSE06's gap was about 2 eV wider than the measured one, and in 44 magnetic insulators of 3d metals it missed by 0.7 eV on average.", "The remaining notes are on the crystal's structure and ground state.", "The gap in r²SCAN+U may be too narrow, but a U on Mo or W can also open a gap in a crystal that is really a metal.", "r²SCAN+U can choose the wrong magnetic order, or give one to a crystal that really has none.", "With a U, an order of the d orbitals can distort a crystal far more than it really does."], "caution": "Some of these results are doubtful; see the notes after them.", "values": {"refractive_index_at_long_wavelengths": 2.14, "electronic_permittivity": 4.59, "refractive_index_at_589_nm": 2.31, "refractive_index_at_589_nm_by_polarisation": {"at 8° from c": 1.97, "along b": 2.39, "nearly perpendicular to the bc plane": 2.54}, "birefringence_at_long_wavelengths": 0.319, "birefringence_at_589_nm": 0.567, "abbe_number": null, "onset_of_direct_absorption_at_1_per_μm_eV": 1.97, "onset_above_band_gap_eV": 0.16, "onset_of_direct_absorption_at_10_per_μm_eV": 2.68, "direct_absorption_at_589_nm_per_μm": 2.4, "efficiency_of_an_ideal_solar_cell_0.5_μm_thick_by_direct_absorption_percent": 18.9}, "structure": {"cell": {"a": 5.644, "b": 9.43, "c": 10.447, "beta": 91.16}, "sites": [["Sr", "4a", 0, 0, 0], ["U", "4e", 0, 0.3334, 0.25], ["Mo", "4e", 0, 0.6766, 0.25], ["O", "8f", 0.1343, 0.4972, 0.8512], ["O", "8f", 0.1766, 0.1891, 0.8575], ["O", "8f", 0.1846, 0.1836, 0.353]], "relaxed_in": "r²SCAN+U (U = 1 eV on uranium and 2.7 eV on Mo)", "starting_structure": "a calculated one from the Alexandria database"}, "ground_state": {"method": "r²SCAN+U", "program": "dft", "energy_above_hull_meV_per_atom": 133, "magnetic_order": "antiferromagnetic", "kind_of_order_is_decided_in_this_method": false}, "notes_on_the_results": {"notes": ["Every transition is moved up by 0.66 eV, which makes the least direct gap 1.85 eV, as in HSE06. The band gap in HSE06 is 1.81 eV, and without phonons nothing is absorbed between the two.", "The transition across r²SCAN+U's least direct gap is forbidden or nearly so: its Kane energy 2|p|²/m is under 0.01 eV. No transition at that point up to 3.0 eV higher has a mean Kane energy of 1 eV.", "Some polarisation reaches 1 per μm at 1.93 eV, and at 2.08 eV all of them do, a spread of 0.15 eV. The first polarisation lies at 5° from a and the last at 22° from c, 74° apart.", "Up to 9 eV, the mean ε₂, smoothed by 0.1 eV, has peaks of 1.5 at 2.7 eV, 2.7 at 3.5 eV, 3.1 at 5.1 eV and 3.6 at 6.1 eV.", "Light of 589 nm lies above the direct gap, so the index there is the real part of a complex one, which we haven't tested and which can change fast with the wavelength. The mean index rises by 0.1386 from 656 to 486 nm, for an Abbe number of 9.4, which doesn't count, since the crystal absorbs at or near those wavelengths.", "Sunlight (AM1.5G) offers 19.3 mA/cm² above the band gap of 1.81 eV, of which a film 500 nm thick on a mirror, with no reflection at its front, absorbs 13.7. With only the radiative loss of a perfect absorber with that gap, a film's efficiency would be 18.9%.", "HSE06 can hold up moments and open a false gap in a compound of a 4d or 5d metal that is really a metal, as many ruthenates and molybdates are.", "The remaining notes are on the crystal's structure and ground state.", "The crystal's relaxation began in space group P-31c with 18 atoms in the primitive cell, and didn't keep that symmetry.", "The magnetic order is undecided, since the lowest states are too close to rank with confidence.", "The gap depends on the order: in r²SCAN+U and on the same k-points, another state, with a net moment of 2.0 μB per formula unit, has a gap that is 0.31 eV narrower.", "The ground state's band edges weren't searched for again with spin–orbit coupling, so its gap with that may be too wide."]}, "run_times": {"this_property": ["HSE06 single point with band energies (36 atoms, 16 k-points, bands at 4 k-points, spin-polarised): 12 min on 32 vCPUs (Intel Xeon).", "r²SCAN+U single point with independent-particle optics, 2 runs (36 atoms, 72 k-points, spin-polarised): 3.5 min (1 k-point for the optics, 135 empty bands) and 66 min (203 empty bands, k·p interpolation between the k-points) on 16 vCPUs (Intel Xeon).", "Together these used 25 vCPU-hours."]}}